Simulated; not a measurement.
{"title": "Te(C₂H₅)₂(g) → TeC₂H₅* + C₂H₅*, at two bonded surface atoms (bare Al and bare As) on AlAs(110)", "sort": "dissociative adsorption", "process": "epitaxy on AlAs from the vapour, or its doping, pretreatment or contamination", "equation": "Te(C₂H₅)₂(g) → TeC₂H₅* + C₂H₅*", "surface": "AlAs(110): unreconstructed, and the face of cleavage rather than the usual one of growth. It is clean. The site is two bonded surface atoms (Al and As), which are bare. In the equation, * marks a group on the surface.", "molecules": ["diethyl telluride"], "series": [{"series": "dissociative adsorption, as the reaction changes (crystal: AlAs; face: (110); cover of the other sites: none; at two bonded surface atoms (bare Al and bare As))", "what_changes": "the reaction", "here": "Te(C₂H₅)₂(g) → TeC₂H₅* + C₂H₅*"}, {"series": "dissociative adsorption, as the crystal changes (reaction: Te(C₂H₅)₂(g) → TeC₂H₅* + C₂H₅*; face: (110); cover of the other sites: none; site: two bonded surface atoms)", "what_changes": "the crystal", "here": "AlAs, at two bonded surface atoms (bare Al and bare As)"}], "method": {"slab": "The slab has 5 atomic layers, and was built at the bulk's r²SCAN+rVV10 lattice constants. Its lowest layer is held, as is the underside's ending of H. The top's reconstruction and cover were chosen, and weren't tested against others. For this record DFT relaxed all but the 24 held atoms of the slab's 72 (Al₃₀As₃₀H₁₂), in a periodic cell of 12.02 by 11.33 Å at 90° (1.36 nm²) that is 27.5 Å high. Any DFT that went into making the slab beforehand, as for its lattice constants, was done in our DFT code, another plane-wave PAW code.", "dft": "Plane-wave PAW DFT in VASP 6.6.1, with a cutoff of 500 eV, a 2×2 mesh of k-points shifted from Γ by 0.5 and 0.5 of a step, Gaussian smearing of 0.02 eV and a dipole correction. Each gas is one molecule in a box, at the same cutoff. The PAW datasets are VASP's Al, As_d, C_GW_new, H_GW and Te, whose projectors are applied in real space on slabs. Structures were converged on r²SCAN+rVV10's own forces, to 0.03 eV/Å unless a doubt says otherwise, by our optimiser, in which a learned potential only chooses the next point. Each energy is then a single point from a fresh start, with its total moment held at a whole number. Where a closed shell on a slab had orbitals that polarise easily, or a narrow gap, a start with opposed moments was tried too, and a triplet if that won, if the gap was narrow or, in r²SCAN+rVV10, if one atom had filled and empty levels close together. A molecule with a small gap was tried at other total moments. Other methods began from r²SCAN+rVV10's moments, and on a slab kept an open shell's total. The lowest state is given, and that search can miss a lower one. The values in HSE06-D3(BJ), rev-vdW-DF2 and RPBE are such single points on r²SCAN+rVV10's structures, and not those methods' own minima or saddles. RPBE has no dispersion term, so can put a state that dispersion binds, as it does a large adsorbed molecule, far too high. Short launches in RPBE start each run, seed its spins, and print the charges of r²SCAN+rVV10's orbitals, which they then hold still. Their energies and forces, of which VASP can warn, aren't used.", "search": "Paths were searched with the potential PET-MAD (PET-MAD-S 1.6, learned from r²SCAN without spin), with D3(BJ) added. From 2 choices of reacting atoms it relaxed 112 poses with the bonds half made, tried to climb from 16 of them to saddles, and drove the bonds from 10 other starts, and found 7 paths, repeats included. The choices were of these sorts: TeC₂H₅ goes to the Al atom and C₂H₅ to the As atom; TeC₂H₅ goes to the As atom and C₂H₅ to the Al atom. 3 of the lowest paths were then tried in DFT. The record gives one that runs downhill from the gas if there is one, and otherwise the lowest, preferring those without side reactions. Each saddle has a negative curvature in DFT, and was followed down on both sides. A lower path, or another reaction altogether, may exist. Any barrier between the gas and the path's start wasn't searched for in DFT.", "zero_point_terms": "They are harmonic, from the vibrations of 17 atoms at and around the reacting bonds, with all the others held. Each is for r²SCAN+rVV10's own states, and needn't suit a method whose value is between others. None is given for a value whose free molecule isn't wholly among those atoms. DFT's are from central differences of 0.03 Å, which soften the turning of an X–H, so that a free H₂'s or HF's reads up to about 200i cm⁻¹. "}, "known_errors": ["This sort of step missed our check against measurements. Against 3 measured activation energies of hydrides' and HCl's sticking on Si(001) and Ge(001), with zero-point terms added and the lowest of our mechanisms for each, r²SCAN+rVV10 was off by 0.33 eV on average (98% of their mean size), and too low in each. On the same structures the error was 0.26 eV (77%) in HSE06-D3(BJ), 0.21 eV (62%) in rev-vdW-DF2, 0.19 eV (57%) in RPBE. An apparent activation energy of sticking is only a rough measure of the saddle's energy from the gas. These checks, and any counts of repeated searches, are from calculations in our DFT code, another code. On our DFT code's structures for 81 cases, VASP's barriers and energies differed from that code's by a mean 0.016 eV in r²SCAN+rVV10 (1.4% of their mean size), by 0.009 eV or less in HSE06-D3(BJ) and RPBE (under 1%), and by 0.031 eV in rev-vdW-DF2 (3%). In the 38 quickest of 64 cases that were repeated whole, r²SCAN+rVV10's values differed by a median 0.013 eV (1%). But three of those searches ended with another path or site, and had values up to fourfold, or 1.5 eV, apart.", "In 94 random steps of this kind, a second search with two to four times the tries found a path more than 0.1 eV lower, or one with no barrier, in 6, where barriers averaged 1.0 eV. Six slower ones hadn't ended, and neither search can find a mechanism that wasn't among its routes.", "In our DFT code, a finer k-mesh moved barriers and reaction energies by under 0.01 eV on average (under 1%), and by 0.17 eV at most.", "Energies are electronic ones, extrapolated to no smearing, with no zero-point, thermal or entropy terms and no spin–orbit coupling. They hold for this slab and coverage, and the slab's size wasn't varied for this case."], "reacting_bonds": {"site_and_mechanism": "TeC₂H₅ goes to the As atom and C₂H₅ to the Al atom", "bonds_to_form": ["Te73–As4", "C74–Al8"], "bonds_to_break": ["Te73–C74"]}, "outcome": "One saddle was found on the path.", "values": [{"quantity": "barrier", "definition": "The energy of the saddle less that of the adsorbed complex. The path itself starts 0.20 eV above the latter, and no barrier between those two was calculated.", "eV": {"r²SCAN+rVV10": 1.63, "HSE06-D3(BJ)": 1.87, "rev-vdW-DF2": 1.46, "RPBE": 1.6}, "agreement": "The slab's 3 methods with dispersion span 0.41 eV, or 25% of r²SCAN+rVV10's value.", "zero_point_term_to_add_eV": {"r²SCAN+rVV10": -0.09}}, {"quantity": "saddle's energy from the gas", "definition": "The energy of the saddle less that of the reactants apart. It's negative where the saddle lies below the gas's level.", "eV": {"r²SCAN+rVV10": 0.07, "HSE06-D3(BJ)": 0.07, "rev-vdW-DF2": 0.0, "RPBE": 1.08}, "agreement": "The slab's 3 methods with dispersion span 0.07 eV. RPBE, without dispersion, has the same sign as r²SCAN+rVV10."}, {"quantity": "reverse barrier", "definition": "The energy of the saddle less that of the path's end.", "eV": {"r²SCAN+rVV10": 1.67, "HSE06-D3(BJ)": 1.98, "rev-vdW-DF2": 1.56, "RPBE": 1.62}, "agreement": "The slab's 3 methods with dispersion span 0.42 eV, or 25% of r²SCAN+rVV10's value.", "zero_point_term_to_add_eV": {"r²SCAN+rVV10": -0.05}}, {"quantity": "adsorption energy", "definition": "The energy of the adsorbed complex less that of the reactants apart. It's negative where the gas binds, before it reacts. Only places near the reacting sites were searched.", "eV": {"r²SCAN+rVV10": -1.56, "HSE06-D3(BJ)": -1.8, "rev-vdW-DF2": -1.46, "RPBE": -0.52}, "agreement": "The slab's 3 methods with dispersion agree on the sign, and span 0.34 eV, or 22% of r²SCAN+rVV10's value. RPBE, without dispersion, has the same sign as r²SCAN+rVV10."}, {"quantity": "reaction energy", "definition": "The energy of the path's end less that of the reactants apart. It's negative where the step releases energy. The product is the minimum in which this path ends, and may not be the lowest.", "eV": {"r²SCAN+rVV10": -1.6, "HSE06-D3(BJ)": -1.91, "rev-vdW-DF2": -1.56, "RPBE": -0.54}, "agreement": "The slab's 3 methods with dispersion agree on the sign, and span 0.35 eV, or 22% of r²SCAN+rVV10's value. RPBE, without dispersion, has the same sign as r²SCAN+rVV10."}, {"quantity": "reaction energy to the lowest product found", "definition": "The same equation's energy, to the lowest product of a separate search over sites and conformers, which a learned potential proposed and DFT relaxed. No path to that product was calculated. This case's series take this value. Its route or site, before it relaxed: TeC₂H₅ goes to the As atom and C₂H₅ to the Al atom. In it As4 is bonded to Al7, Al16, Te73 and Al8; Al8 is bonded to C74, As5, As20 and As4; Te73 is bonded to C81, As4 and Al1; C74 is bonded to H80, H79, C75 and Al8. It's the lower of the two in r²SCAN+rVV10, but in RPBE the product of the plain reaction energy lies lower.", "eV": {"r²SCAN+rVV10": -1.79, "HSE06-D3(BJ)": -2.1, "rev-vdW-DF2": -1.72, "RPBE": -0.5}, "agreement": "The slab's 3 methods with dispersion agree on the sign, and span 0.38 eV, or 21% of r²SCAN+rVV10's value. RPBE, without dispersion, has the same sign as r²SCAN+rVV10."}], "rate_constants": {"about": "log₁₀ of rates in s⁻¹ over one saddle at one site, by harmonic transition-state theory. Each takes its method's energies, and r²SCAN+rVV10's quantum vibrations of the atoms that the zero-point terms cover, with those under 50 cm⁻¹ raised to that. The spread is that of the methods with dispersion. It isn't the whole error, since tunnelling, other paths, anharmonic motion and the other atoms' entropy are left out. None is given where a barrier is too low for the theory, or from a molecule that the method binds by under 3kT. They haven't been checked against measurements, and aren't rates of growth or etching.", "tables": [{"of": "From the adsorbed complex over the saddle. The molecule can desorb instead, so this doesn't rank gases by how readily they react.", "rates": [{"celsius": 400, "log10_per_second": {"r²SCAN+rVV10": 1.8, "HSE06-D3(BJ)": 0.0, "rev-vdW-DF2": 3.0, "RPBE": 2.0}, "spread_in_decades": 3.0}, {"celsius": 550, "log10_per_second": {"r²SCAN+rVV10": 3.9, "HSE06-D3(BJ)": 2.5, "rev-vdW-DF2": 4.9, "RPBE": 4.1}, "spread_in_decades": 2.4}, {"celsius": 700, "log10_per_second": {"r²SCAN+rVV10": 5.4, "HSE06-D3(BJ)": 4.2, "rev-vdW-DF2": 6.3, "RPBE": 5.6}, "spread_in_decades": 2.1}]}, {"of": "Backwards from the path's end over the saddle.", "rates": [{"celsius": 400, "log10_per_second": {"r²SCAN+rVV10": 0.6, "HSE06-D3(BJ)": -1.7, "rev-vdW-DF2": 1.4, "RPBE": 1.0}, "spread_in_decades": 3.1}, {"celsius": 550, "log10_per_second": {"r²SCAN+rVV10": 2.9, "HSE06-D3(BJ)": 1.0, "rev-vdW-DF2": 3.5, "RPBE": 3.2}, "spread_in_decades": 2.5}, {"celsius": 700, "log10_per_second": {"r²SCAN+rVV10": 4.4, "HSE06-D3(BJ)": 2.8, "rev-vdW-DF2": 5.0, "RPBE": 4.7}, "spread_in_decades": 2.2}]}]}, "notes": ["HSE06-D3(BJ)'s exact exchange is on VASP's coarser grid (PRECFOCK = Fast). "], "states": {"about": "All of these are r²SCAN+rVV10's, unless a key names another method. An atom's number is its place in the cell, and a bonded neighbour is any atom within about 1.3 times the sum of the covalent radii, which at a saddle can be a mere contact. Energies count from the surface before the step, with any arriving gas far away. An imaginary wavenumber is from DFT's curvature along a direction that the optimiser's model gave, so its size is roughly a lower limit. A slab's gap and edges are those of the whole thin slab at its k-points, surface states and underside included, so they aren't the material's own. Those points omit Γ, so they can overstate even the slab's gap, and serve only to compare states. Where a molecule has no bound empty level, its LUMO is a state of its box. The dipole is the whole cell's, and is positive where its positive end is on top. Bader's charges are from VASP's smooth valence density, in basins that critic2 found, and in tests lay up to 0.23 e from those of our DFT code (about 6% of Si's, and 10% of H's). ", "in_order": [{"state": "the surface before the step", "is": "a minimum", "bonded_neighbours_Å": {"As4": "Al7 2.41, Al8 2.41, Al16 2.46", "Al8": "As5 2.41, As20 2.41, As4 2.41"}, "bader_charges_e": {"As4": -1.83, "Al8": 1.88}, "gap_eV": {"r²SCAN+rVV10": 1.85, "HSE06-D3(BJ)": 2.2}, "band_edges_from_the_vacuum_eV": {"r²SCAN+rVV10": {"highest_filled": -5.82, "lowest_empty": -3.97}, "HSE06-D3(BJ)": {"highest_filled": -6.0, "lowest_empty": -3.81}}, "dipole_e_Å": 0.06}, {"state": "the arriving gas", "is": "a molecule of C₄H₁₀Te", "lengths_Å": {"Te73–C74": 2.16}, "bonded_neighbours_Å": {"Te73": "C74 2.16, C81 2.16", "C74": "H80 1.09, H79 1.09, C75 1.52, Te73 2.16"}, "bader_charges_e": {"Te73": 0.33, "C74": -0.24}, "homo_lumo_gap_eV": {"r²SCAN+rVV10": 3.61, "HSE06-D3(BJ)": 4.23}}, {"state": "the adsorbed complex", "is": "a minimum off the path, the lowest that was found with the gas whole, which may lie at another site", "energy_eV": -1.56, "lengths_Å": {"Te73–C74": 2.18, "Te73–Al8": 2.77, "Te73–As10": 3.78}, "bonded_neighbours_Å": {"Al8": "As20 2.45, As4 2.45, As5 2.46, Te73 2.77", "As10": "Al2 2.41, Al1 2.42, Al22 2.47", "Te73": "C81 2.17, C74 2.18, Al8 2.77", "C74": "H80 1.09, H79 1.09, C75 1.52, Te73 2.18"}, "bader_charges_e": {"Al8": 1.93, "As10": -1.85, "Te73": 0.28, "C74": -0.28, "sum over the atoms from the gas": 0.03}, "gap_eV": {"r²SCAN+rVV10": 1.88, "HSE06-D3(BJ)": 2.23}, "dipole_e_Å": 0.76, "other_bonds_since_the_reactants": "Al8–Te73 formed"}, {"state": "the path's start", "is": "a minimum", "energy_eV": -1.37, "lengths_Å": {"Te73–As4": 3.53, "C74–Al8": 3.78, "Te73–C74": 2.17}, "other_bonds_since_the_reactants": "Al7–Te73 formed"}, {"state": "the saddle", "is": "a saddle", "energy_eV": 0.07, "lengths_Å": {"Te73–As4": 3.21, "C74–Al8": 2.12, "Te73–C74": 2.99}, "angles_deg": {"C74–Te73–As4": 63, "Te73–C74–Al8": 108}, "bonded_neighbours_Å": {"As4": "Al16 2.44, Al8 2.45, Al7 2.50, Te73 3.21", "Al8": "C74 2.12, As4 2.45, As5 2.46, As20 2.47", "Te73": "C81 2.18, Al7 2.69, As4 3.21", "C74": "H79 1.09, H80 1.11, C75 1.49, Al8 2.12"}, "bader_charges_e": {"As4": -1.65, "Al8": 2.0, "Te73": 0.06, "C74": -0.48, "sum over the atoms from the gas": -0.42}, "gap_eV": {"r²SCAN+rVV10": 0.56, "HSE06-D3(BJ)": 0.84}, "dipole_e_Å": 0.63, "other_bonds_since_the_reactants": "Al7–Te73 formed"}, {"state": "the path's end", "is": "a minimum", "energy_eV": -1.6, "lengths_Å": {"Te73–As4": 2.63, "C74–Al8": 1.97, "Te73–C74": 5.09}, "bonded_neighbours_Å": {"As4": "Al7 2.45, Al16 2.48, Al8 2.63, Te73 2.63", "Al8": "C74 1.97, As5 2.44, As20 2.51, As4 2.63", "Te73": "C81 2.18, As4 2.63, Al1 3.14", "C74": "H80 1.10, H79 1.10, C75 1.53, Al8 1.97"}, "bader_charges_e": {"As4": -1.33, "Al8": 2.05, "Te73": 0.1, "C74": -0.57, "sum over the atoms from the gas": -0.71}, "gap_eV": {"r²SCAN+rVV10": 1.85, "HSE06-D3(BJ)": 2.24}, "dipole_e_Å": 0.48, "other_bonds_since_the_reactants": "Al1–Te73 formed"}]}, "structures": {"about": "Positions in Å of the reacting groups and the atoms that hold them, with the vacuum along +z. The slab is periodic in its plane, so two bonded atoms may be printed a cell apart. The minima and saddles are r²SCAN+rVV10's.", "the path's start": "Al1 -0.02 -0.44 14.80; As4 2.03 3.93 15.45; As5 6.01 3.99 15.50; Al7 0.01 5.31 15.15; Al8 4.00 5.13 14.82; Al16 2.01 2.77 13.32; As20 3.99 7.03 13.31; Te73 0.37 5.98 17.80; C74 2.38 6.81 17.79; C75 2.61 7.82 18.90; H76 1.99 8.71 18.76; H77 2.40 7.40 19.89; H78 3.65 8.14 18.88; H79 3.01 5.92 17.90; H80 2.53 7.25 16.81; C81 -0.72 7.76 18.36; C82 -2.20 7.44 18.40; H83 -2.76 8.33 18.70; H84 -2.57 7.14 17.42; H85 -2.43 6.64 19.11; H86 -0.33 8.04 19.34; H87 -0.48 8.53 17.63", "the saddle": "Al1 0.02 -0.48 14.81; As4 2.03 3.87 15.41; As5 6.02 3.99 15.55; Al7 -0.02 5.25 15.03; Al8 3.99 5.34 15.21; Al16 1.97 2.75 13.24; As20 4.01 6.97 13.35; Te73 0.60 5.73 17.61; C74 3.48 6.29 17.03; C75 4.31 7.24 17.83; H76 4.65 8.09 17.23; H77 3.76 7.66 18.68; H78 5.19 6.73 18.24; H79 3.26 5.34 17.51; H80 2.64 6.75 16.48; C81 0.50 7.80 18.28; C82 -0.77 7.96 19.10; H83 -0.85 8.99 19.44; H84 -1.66 7.74 18.51; H85 -0.77 7.31 19.98; H86 1.40 7.99 18.85; H87 0.50 8.42 17.38", "the path's end": "Al1 0.12 -0.18 15.02; As4 1.96 4.13 15.17; As5 6.01 3.91 15.53; Al7 -0.22 5.17 14.79; Al8 4.18 5.52 15.47; Al16 1.99 2.72 13.13; As20 4.00 6.93 13.40; Te73 1.55 2.04 16.71; C74 3.98 6.49 17.18; C75 5.27 6.64 17.98; H76 6.04 7.18 17.41; H77 5.12 7.21 18.90; H78 5.69 5.67 18.25; H79 3.23 5.95 17.78; H80 3.54 7.47 16.97; C81 0.32 2.96 18.26; C82 -0.70 1.97 18.79; H83 -1.27 2.43 19.60; H84 -1.40 1.68 18.00; H85 -0.23 1.06 19.18; H86 1.02 3.29 19.03; H87 -0.15 3.82 17.79"}, "run_times": ["relaxations with the learned potential PET-MAD and D3(BJ) (72 atoms): 24 s on 8 vCPUs (AMD EPYC).", "search for the step's paths with the learned potential PET-MAD and D3(BJ) (87 atoms): 2,118 s on 16 vCPUs (AMD EPYC).", "r²SCAN+rVV10 relaxation in VASP, with the learned potential PET-MAD choosing the steps, 7 runs (72 to 87 atoms): 549 to 1,897 s each on 32 vCPUs (AMD EPYC, Intel Xeon).", "r²SCAN+rVV10 single point in VASP, after a rough start in RPBE, 10 runs (72 to 87 atoms): 374 to 2,341 s each on 32 vCPUs (AMD EPYC, Intel Xeon).", "r²SCAN+rVV10 relaxation of a molecule in VASP, with the learned potential PET-MAD choosing the steps (15 atoms): 243 s on 8 vCPUs (AMD EPYC).", "r²SCAN+rVV10 single point of a molecule in VASP, after a rough start in RPBE (15 atoms): 425 s on 8 vCPUs (AMD EPYC).", "r²SCAN+rVV10 search for saddles and their ends in VASP, with the learned potential PET-MAD choosing the steps (87 atoms): 16,793 s on 32 vCPUs (Intel Xeon).", "rev-vdW-DF2 single point of a molecule in VASP, after a rough start in RPBE (15 atoms): 259 s on 8 vCPUs (Intel Xeon).", "RPBE single point of a molecule in VASP, after a rough start in RPBE (15 atoms): 131 s on 8 vCPUs (AMD EPYC).", "HSE06-D3(BJ) single point of a molecule in VASP, after a rough start in RPBE (15 atoms): 164 s on 8 vCPUs (Intel Xeon).", "rev-vdW-DF2 single point in VASP, after a rough start in RPBE, 5 runs (72 to 87 atoms): 629 to 1,025 s each on 32 vCPUs (AMD EPYC, Intel Xeon).", "RPBE single point in VASP, after a rough start in RPBE, 5 runs (72 to 87 atoms): 456 to 624 s each on 32 vCPUs (AMD EPYC, Intel Xeon).", "HSE06-D3(BJ) single point in VASP, after a rough start in RPBE, 5 runs (72 to 87 atoms): 2,752 to 17,332 s each on 32 vCPUs (AMD EPYC).", "r²SCAN+rVV10 force constants by finite differences in VASP, 4 runs (72 to 87 atoms): 4,753 to 18,778 s each on 32 vCPUs (AMD EPYC, Intel Xeon).", "r²SCAN+rVV10 force constants by finite differences in VASP (15 atoms): 4,100 s on 8 vCPUs (Intel Xeon).", "search for the lowest product with the learned potential PET-MAD and D3(BJ) (87 atoms): 279 s on 16 vCPUs (Intel Xeon)."]}